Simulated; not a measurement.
{"formula": "Cs3LaY2Se6", "space_group": "C2/m", "property": "Bader charges", "method": {"name": "r²SCAN+rVV10, with Bader's analysis of the density", "program": "our DFT code", "known_error": "In our tests on over 100 crystals, our DFT code's and VASP's mean charges of an element differed by 0.01 e in the median, and by about 0.3 e at most, in perchlorates, where our DFT code's match a calculation with all the electrons."}, "notes": ["A Bader charge is not an oxidation state: in a salt it's usually smaller, and in an alloy it also counts how the atoms share the space.", "Our own script averages the atoms' charges, and gives any maximum of the density on a bond between two like atoms of a non-metal or metalloid to those atoms.", "The remaining notes are on the crystal's structure and ground state.", "The gap in r²SCAN+rVV10 is typically 20 to 30% too narrow, by our tests."], "values": {"mean_charges_e": {"Cs": 0.77, "La": 1.86, "Y": 1.98, "Se": -1.36}, "mean_basin_volumes_Å3": {"Cs": 37.6, "La": 22.2, "Y": 15.6, "Se": 38.7}}, "structure": {"cell": {"a": 7.439, "b": 12.883, "c": 8.681, "beta": 106.61}, "sites": [["Cs", "2a", 0, 0, 0], ["Cs", "4g", 0, 0.3361, 0], ["La", "2d", 0, 0.5, 0.5], ["Y", "4h", 0, 0.1669, 0.5], ["Se", "4i", 0.2175, 0, 0.6881], ["Se", "8j", 0.2358, 0.3274, 0.6894]], "relaxed_in": "r²SCAN+rVV10", "starting_structure": "a calculated one from the Alexandria database"}, "ground_state": {"method": "r²SCAN+rVV10", "program": "our DFT code", "energy_above_hull_meV_per_atom": 5, "magnetic_order": "none"}, "run_times": {"this_property": ["Our DFT code, r²SCAN+rVV10 single point with Bader charges (12 atoms, 100 k-points): 17 s on 16 vCPUs (Intel Xeon)."]}}